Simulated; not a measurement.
{"formula": "La5Ga3", "space_group": "I4/mcm", "property": "relaxed structure and formation energy", "method": {"name": "r²SCAN", "program": "dft", "known_error": "On alloys and other crystals with few anions or none in our tests, it missed measured formation enthalpies by 0.05 eV per atom and volumes by 1.5% on average. Its competing phases and elements may have used any of our builds. Put on one zero, their energies agreed within 0.13 meV per atom in nine of ten, but about one magnetic run in fifty ended in another state."}, "notes": ["A learned potential took the relaxation's first steps, and DFT finished it. No distortion of lower symmetry was looked for, except any that an order of spins or orbitals brings, so the crystal may be unstable against one.", "The hull is built from a list of measured and predicted phases of these elements, in the same method. Most of those were relaxed by a learned potential and then loosely by DFT, which in a few left the potential's cell as it was.", "The states at the Fermi level are averaged over about 0.1 eV.", "A label such as La1 counts that element's sites, in the structure's order.", "The formation energy is relative to double hcp La and α-Ga."], "caution": "Some of these results are doubtful; see the notes after them.", "structure": {"cell": {"a": 12.268, "c": 6.316}, "sites": [["La", "4b", 0, 0.5, 0.25], ["La", "16k", 0.0903, 0.2135, 0], ["Ga", "4a", 0, 0, 0.25], ["Ga", "8h", 0.158, 0.658, 0]], "relaxed_in": "r²SCAN", "before_relaxation": {"source": "a calculated one from the Alexandria database", "space_group": "I4/mcm", "cell": {"a": 12.33, "c": 6.172}, "sites": [["La", "4b", 0, 0.5, 0.25], ["La", "16k", 0.0877, 0.2166, 0], ["Ga", "4a", 0, 0, 0.25], ["Ga", "8h", 0.1595, 0.6595, 0]]}}, "values": {"formation_energy_eV_per_atom": -0.53, "energy_above_hull_meV_per_atom": 27, "cohesive_energy_eV_per_atom": 4.05, "band_gap_eV": 0.0, "states_at_fermi_level_per_eV_per_atom": 0.82, "unenhanced_sommerfeld_coefficient_mJ_per_K2_per_mol_of_atoms": 1.93, "density_g_per_cm3": 6.31, "volume_Å3_per_atom": 29.71, "magnetic_order": "ferromagnetic", "kind_of_order_is_decided_in_this_method": true, "net_moment_μB_per_formula_unit": 0.37, "dimensions_of_bonding": 3, "is_polar": false, "nearest_neighbours_Å": {"Ga–Ga": 3.16, "La–Ga": 3.16, "La–La": 3.16}, "neighbours": {"La1": "10 La (2 at 3.16 and 8 at 4.01 Å) and 4 Ga at 3.16 Å", "La2": "6 Ga at 3.16 to 3.63 Å and 9 La (1 at 3.40 and 8 at 3.81 to 4.02 Å)", "Ga1": "2 Ga at 3.16 Å and 8 La at 3.25 Å", "Ga2": "10 La (4 at 3.16, 2 at 3.43 and 4 at 3.63 Å)"}, "lowest_mixture_of_other_formulas": [{"formula": "La3Ga2", "space_group": "C2/c", "share_of_atoms": 0.625, "formation_energy_eV_per_atom": -0.583, "structure_is_by_analogy": true}, {"formula": "La2Ga", "space_group": "Pnma", "share_of_atoms": 0.375, "formation_energy_eV_per_atom": -0.494, "structure_is_by_analogy": true}], "energy_above_that_mixture_meV_per_atom": 20}, "measured": ["Measured on La5Ga3 (P4/ncc): volume 30.02 Å³/atom (diffraction)."], "notes_on_the_results": {"notes": ["The crystal lies 27 meV per atom above another structure of this formula, a measured one (COD 1528254) in space group P4/ncc. That structure has a formation energy of −0.557 eV per atom and 30.0 Å³ per atom, and is listed with 32 atoms in its primitive cell. On its own mesh of k-points, that structure's gap is zero in r²SCAN.", "The relaxed crystal is itself among the listed phases, one built by analogy with a form of Pr₅Ga₃.", "DFT often gives a metal weak moments that the real one lacks, so this one's may not be real."]}, "run_times": {"relaxation_and_ground_state": ["The learned potential PET-MAD, first guess at the structure, which DFT may not use (16 atoms): 11 s on 4 vCPUs (AMD EPYC).", "r²SCAN single point, 6 runs (16 atoms): from 12 s (81 k-points, light settings) to 63 s (81 k-points, spin-polarised, light settings) on 4 vCPUs, summing to 4.2 min.", "r²SCAN single point, 7 runs (spin-polarised): from 9 s (16 atoms, 96 k-points, light settings) to 61 s (32 atoms, 48 k-points, light settings) on 16 vCPUs, summing to 3.9 min.", "r²SCAN relaxation (16 atoms, 81 k-points, spin-polarised, 7 steps): 63 s on 16 vCPUs (AMD EPYC).", "r²SCAN single point with band energies (16 atoms, 180 k-points, bands at 82 k-points, spin-polarised): 92 s on 16 vCPUs (AMD EPYC).", "Together these used 2.0 vCPU-hours."]}}